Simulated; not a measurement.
{"formula": "AlSeCl7", "space_group": "P1", "property": "refractive index and optical absorption", "method": {"name": "r²SCAN+rVV10 by independent particles, moved to HSE06's gap, without excitons, local fields, phonons or spin–orbit coupling", "program": "dft", "known_error": "In our tests on three crystals of molecules or rare-gas atoms the refractive index was 6 to 9% too high, partly because their relaxed cells are denser than the measured ones."}, "notes": ["The onsets rest on HSE06's gap, which is too narrow in such crystals, and leave out excitons, which lower a real edge and so take back much of that error, or reverse it. In our two tests, that gap lay 0.3 and 0.4 eV above the measured edge of absorption.", "Coordinates of k are in the reciprocal axes of the conventional cell.", "The remaining notes are on the crystal's structure and ground state.", "In a crystal of molecules, the gap in r²SCAN+rVV10 was typically 35 to 45% narrower than by G₀W₀ in our tests."], "caution": "Some of these results are doubtful; see the notes after them.", "values": {"refractive_index_at_long_wavelengths": 1.9, "electronic_permittivity": 3.62, "refractive_index_at_589_nm": 1.97, "refractive_index_at_589_nm_by_polarisation": {"at 27° from b": 1.94, "at 21° from c": 1.97, "at 20° from a": 2.0}, "birefringence_at_long_wavelengths": 0.051, "birefringence_at_589_nm": 0.057, "abbe_number": 18, "onset_of_direct_absorption_at_1_per_μm_eV": 4.11, "onset_above_band_gap_eV": 0.01, "onset_of_direct_absorption_at_10_per_μm_eV": 4.23, "direct_absorption_at_589_nm_per_μm": 0, "efficiency_of_an_ideal_solar_cell_0.5_μm_thick_by_direct_absorption_percent": 0.0}, "structure": {"cell": {"a": 6.257, "b": 8.141, "c": 9.651, "alpha": 85.5, "beta": 77.42, "gamma": 83.06}, "sites": [["Al", "1a", 0, 0, 0], ["Al", "1a", 0.2617, 0.4316, 0.4375], ["Se", "1a", 0.5825, 0.6006, 0.0083], ["Se", "1a", 0.8029, 0.0383, 0.4824], ["Cl", "1a", 0.0423, 0.2054, 0.8515], ["Cl", "1a", 0.0882, 0.9262, 0.5601], ["Cl", "1a", 0.0865, 0.059, 0.1933], ["Cl", "1a", 0.209, 0.7891, 0.9058], ["Cl", "1a", 0.2732, 0.6359, 0.2784], ["Cl", "1a", 0.3489, 0.5104, 0.6187], ["Cl", "1a", 0.4424, 0.3768, 0.9864], ["Cl", "1a", 0.4715, 0.2214, 0.3441], ["Cl", "1a", 0.5802, 0.0787, 0.6839], ["Cl", "1a", 0.6849, 0.8132, 0.4371], ["Cl", "1a", 0.6633, 0.9411, 0.0493], ["Cl", "1a", 0.7793, 0.6187, 0.7958], ["Cl", "1a", 0.836, 0.502, 0.1216], ["Cl", "1a", 0.9237, 0.3752, 0.4853]], "relaxed_in": "r²SCAN+rVV10", "starting_structure": "a calculated one from the Materials Project"}, "ground_state": {"method": "r²SCAN+rVV10", "program": "dft", "energy_above_hull_meV_per_atom": 0, "magnetic_order": "none"}, "notes_on_the_results": {"notes": ["Every transition is moved up by 0.94 eV, which makes the least direct gap 4.11 eV, as in HSE06. That is also its band gap.", "The transition across r²SCAN+rVV10's least direct gap, at the zone-boundary point k = (0, 0, 0.5), is weak: its Kane energy 2|p|²/m is 0.04 eV, as a mean over polarisations. The first transition at that point whose mean Kane energy is 1 eV or more lies 2.56 eV higher.", "Up to 11 eV, the mean ε₂, smoothed by 0.1 eV, has peaks of 4.9 at 4.8 eV and 5.8 at 9.9 eV.", "Spin–orbit coupling, which is left out, narrows the band gap by 0.07 eV, and may move the onsets by as much."]}, "run_times": {"this_property": ["HSE06 single point with band energies (18 atoms, 12 k-points, bands at 7 k-points): 31 s on 16 vCPUs (AMD EPYC).", "r²SCAN+rVV10 single point with independent-particle optics (18 atoms, 40 k-points, 154 bands, k·p interpolation between the k-points): 37 s on 16 vCPUs (AMD EPYC).", "r²SCAN+rVV10 single point with independent-particle optics (18 atoms, 40 k-points, 1 k-point for the optics, 38 empty bands): 27 s on 16 vCPUs (AMD EPYC).", "Together these used 25 vCPU-minutes."]}}